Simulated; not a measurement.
{"property": "capture of carriers at a defect's level", "host": "monoclinic HfO₂", "formula": "HfO2", "space_group": "P2_1/c", "defect": "Lu on a site of Hf next to an interstitial Cu", "symbol": "Lu_Hf–Cu_i", "level": "(+1/0)", "series": ["Capture at the levels of Lu_Hf–Cu_i in monoclinic HfO₂", "Capture at the (+1/0) level of Lu_Hf in monoclinic HfO₂, alone and with a neighbouring defect", "Capture at the (+1/0) level of Cu_i in monoclinic HfO₂, alone and with a neighbouring defect"], "method": "Every value is calculated by DFT, and not measured, in our plane-wave PAW DFT code. Each is under its method's name: the screened hybrid HSE06; DD-r²SCAN, which is r²SCAN with a share of 1/ε∞ = 0.22 of unscreened exact exchange; the middle-range hybrid HISS; or plain r²SCAN, whose gap is too narrow. The cell has 144 sites, on r²SCAN's lattice, with one mean-value k-point and smooth cutoffs centred on 510 eV (HSE06 and HISS) and 540 eV (DD-r²SCAN and r²SCAN). Each charge's start came from a search of many sites, shapes and spins in r²SCAN and HSE06, on an earlier build. HSE06 relaxed those starts. To find two states that a downhill path joins, one charge's structure is then given the other charge and relaxed. Each method relaxed both states at those spins, and followed each along the line through the minima, with closed shells kept unpolarised. Lower electronic states were searched for at both minima's structures, and not at the other points. The points take a looser SCF tolerance than the default, which moved a test's energy by under 0.2 meV. Where the carrier leaves its orbital on the defect, the difference of the two curves is extended as a straight line. Levels have Kumagai and Oba's correction (Phys. Rev. B 89, 195205), and count from that method's own band edges. The ions beyond the cell are added, as a second vibration that a point charge displaces, to the relaxation energies, Huang–Rhys factors, light, barriers and cross-sections. Cross-sections follow Alkauskas, Yan and Van de Walle (Phys. Rev. B 90, 075202), on each method's anharmonic curves. All take HSE06's electron–phonon coupling with the bands within 26 meV of the edge, uncorrected for the cell's charge, and a point charge's Sommerfeld factor at HSE06's harmonic mean mass. That analysis is by our own code. There is no spin–orbit coupling, dispersion term, vibrational entropy or narrowing of the gap by vibrations.", "lab_check": {"result": "This kind missed most of the marks that were set before it was compared with measurements. Only its levels passed. The figures are HSE06's, mostly for Si, Ge and GaN, and no gate oxide or silicon nitride was checked.", "levels": "Passed in HSE06 and DD-r²SCAN, and missed in the other two. 55 of 57 were found, and missed by 0.13 eV on average (10% of the gap), and by up to 0.67. DD-r²SCAN's missed by 0.13, HISS's by 0.18 and r²SCAN's by 0.28. Differences within a host missed by 0.14 eV, which is 90% of their mean size, though those over 0.2 eV had the right sign in 93% of pairs. The only three in oxides (Ga₂O₃ and ZnO) were all about 0.4 eV too shallow (34 to 71% of their depth). HSE06's gaps of GaN and AlN are 8% too narrow, and the other hybrids' 5 to 16% too wide. Oxides' gaps may be further off.", "relaxation_energies": "Missed. 20 were too large by 0.17 eV on average (53% of the measured mean), as an offset and not a factor, and the other hybrids' were larger still. In GaN about 0.07 eV of that comes from how the measured ones are defined. Changes within a host were good to 28%, and those over 0.1 eV had the right sign in 96% of pairs. Ten phonon energies were 37% too low, largely as they leave out the ions beyond the cell.", "light": "Missed. All 16 energies were too low, by 0.45 eV on average (17%; DD-r²SCAN's missed by 12% and HISS's by 11%) and by up to 1.3 in ZnO, though changes over 0.2 eV within a host all had the right sign. Ten widths in GaN were within 11% on average, but their order was unreliable.", "cross_sections": "Missed badly. 30 of 44 got a value. The 16 that release under three times their relaxation energy were off by a median factor of 10, and by up to 10⁵. The other 14 were off by a median factor of about 6,000, and by up to 10¹⁰ or more, nearly all too low, as were all 7 at attractive centres.", "barriers": "Missed. The cross-sections' own had a value for only 11, which missed by 0.02 eV on average, or as much as their size. Of the 16 classical barriers on the curves, 8 were under 0.1 eV, and the rest were 0.12 to 2.3 eV. So a high barrier or a small cross-section here doesn't show that the real capture is slow."}, "known_error": "A random sample, of 69 levels of 25 defects, was repeated in HSE06 in a cell about twice as large, at one k-point. In gaps over 2 eV the levels moved by 0.3% of the gap on average, the relaxation energies by 1.5% of their mean and the barriers by 5% of theirs. In narrower gaps those were 1.3%, 7% and 27%, the last mostly in a few cases. Cross-sections typically moved under twofold, but at worst by over 10⁵ (in Ge). By the later, fuller set of those repeats, about one in nine distances between the minima, and one in seven Huang–Rhys factors, moved by 10% or more. Searching 26 crossings in all coordinates changed their barriers by about 20% of their mean, and lowered 5 by over 0.1 eV. In a small cell, VASP's HSE06 repeated 172 sums of the two relaxation energies to 0.3% of their mean in the wider gaps, and to 0.5% in the narrower. In one more it ended in another electronic state, and was 55% higher. A barrier that rests on an extended curve is rough. Searching 61 defects again, with three times the random moves, found a lower state at 7 of their 183 stable charges (4%).", "definitions": "Q is the mass-weighted distance along the straight line from the higher charge's minimum (x = 0) to the lower's (x = 1). A charge's relaxation energy is its energy at the other's structure above its own minimum. Its phonon energy is from the cell's curvature along Q about that minimum, and its Huang–Rhys factor counts the phonons in its relaxation. A barrier on the curves is the least classical energy at which the two states meet, with the carrier at its band's edge. Tunnelling or a crossing off the line can make a real activation energy far lower, and a repulsive centre's field adds to it. Marcus's is (released − λ)²/4λ, for the mean relaxation energy λ, where the two are within twofold. A capture is inverted if it releases more than the final charge's relaxation energy. Light's energies are vertical ones, between the level and that band's edge. They're given where they lie in the gap and both charges keep the carrier on the defect, and don't show that it glows. A width is at half height, for a Gaussian. It takes one vibration along the line for all those in the cell, and so is narrower than they would give wherever soft and stiff ones both take part. A cross-section is for direct capture by many phonons alone, into one final structure, and is the coefficient over √(3kT/m), with the density-of-states mass. It leaves out capture through excited or hydrogen-like states, other vibrations, Auger capture and light, so a real one can be far larger. The carrier is taken to be in its band, though many oxides trap holes by themselves. A host's atom between the sites, with an empty site beside it, has sometimes just swung aside by about 1 Å, with its bonds whole. A small v is a vacancy.", "notes_with_values_in_HSE06_unless_they_name_another_method": ["In this host HSE06 traps a hole with no defect, about 0.11 eV from its band's edge. So a defect binds one only by as much as its level is deeper than that.", "Some of these results are doubtful; see the notes after them."], "band_gap_eV": {"HSE06": 5.72, "DD-r²SCAN": 6.58, "HISS": 6.58, "r²SCAN": 4.59}, "level_above_valence_band_eV": {"HSE06": 2.75, "DD-r²SCAN": 3.35, "HISS": 3.31, "r²SCAN": 1.99}, "distance_between_the_minima_u½Å": {"HSE06": 8.01, "DD-r²SCAN": 7.97, "HISS": 7.64, "r²SCAN": 8.86}, "longest_move_of_an_atom_Å": {"HSE06": 0.87, "DD-r²SCAN": 0.87, "HISS": 0.83, "r²SCAN": 0.98}, "part_of_each_relaxation_energy_from_ions_beyond_the_cell_eV": 0.28, "states": [{"charge": 1, "net_spin_μB": 1, "structure_in_HSE06": "One Lu lies on a 7-fold site of Hf, with 7 O at 2.14 to 2.31 Å. One Cu lies between the sites, with 4 O at 1.90 to 1.92 Å and 2 Hf at 2.55 Å. Those two atoms are 2.98 Å apart.", "relaxation_energy_eV": {"HSE06": 1.89, "DD-r²SCAN": 1.97, "HISS": 2.02, "r²SCAN": 1.72}, "phonon_energy_meV": {"HSE06": 22, "DD-r²SCAN": 22, "HISS": 22, "r²SCAN": 21}, "Huang_Rhys_factor": {"HSE06": 78.0, "DD-r²SCAN": 80.0, "HISS": 81.0, "r²SCAN": 70.0}}, {"charge": 0, "net_spin_μB": 0, "structure_in_HSE06": "One Lu lies on a 7-fold site of Hf, with 7 O at 2.14 to 2.32 Å. One Cu lies between the sites, with 5 O at 1.92 to 2.49 Å and 3 Hf at 2.53 to 2.73 Å. Those two atoms are 2.88 Å apart.", "relaxation_energy_eV": {"HSE06": 1.4, "DD-r²SCAN": 1.43, "HISS": 1.51, "r²SCAN": 1.29}, "phonon_energy_meV": {"HSE06": 16, "DD-r²SCAN": 16, "HISS": 16, "r²SCAN": 17}, "Huang_Rhys_factor": {"HSE06": 73.0, "DD-r²SCAN": 75.0, "HISS": 78.0, "r²SCAN": 64.0}}], "electron_capture": {"reaction": "Lu_Hf–Cu_i(+1) + e⁻ → Lu_Hf–Cu_i(0)", "centre": "attractive", "energy_released_eV": {"HSE06": 2.97, "DD-r²SCAN": 3.23, "HISS": 3.26, "r²SCAN": 2.59}, "Marcus's_barrier_eV": {"HSE06": 0.26, "DD-r²SCAN": 0.34, "HISS": 0.32, "r²SCAN": 0.2}, "emitted_light_eV": {"HSE06": 1.57, "DD-r²SCAN": 1.79, "HISS": 1.76, "r²SCAN": 1.3}, "its_width_at_0_K_eV": {"HSE06": 0.41, "DD-r²SCAN": 0.42, "HISS": 0.43, "r²SCAN": 0.39}, "absorbed_light_that_frees_the_carrier_eV": {"HSE06": 4.86, "DD-r²SCAN": 5.19, "HISS": 5.28, "r²SCAN": 4.31}, "doubts_on_the_cross_section": "With the coupling at Lu_Hf–Cu_i(+1) instead, HSE06 gives 5.4e-23 cm². An attractive centre often captures much faster through its hydrogen-like states.", "direct_multiphonon_cross_section_at_300_K_cm²": {"HSE06": 5.3e-21, "DD-r²SCAN": 4.9e-23, "HISS": 1.9e-22, "r²SCAN": 3.6e-19}, "its_range_among_the_hybrids_in_decades": 2.0, "in_HSE06": {"coupling_eV_per_u½Å": 0.027, "coupling_taken_at": "Lu_Hf–Cu_i(0)", "Sommerfeld_factor_at_300_K": 10.0, "coefficient_at_300_K_cm³_per_s": 4.9e-14, "cross_section_cm²": {"150 K": 2.4e-21, "450 K": 2.1e-20}, "its_activation_energy_near_300_K_eV": 0.07}}, "hole_capture": {"reaction": "Lu_Hf–Cu_i(0) + h⁺ → Lu_Hf–Cu_i(+1)", "centre": "neutral", "energy_released_eV": {"HSE06": 2.75, "DD-r²SCAN": 3.35, "HISS": 3.31, "r²SCAN": 1.99}, "barrier_on_the_curves_eV": {"r²SCAN": 0.05}, "Marcus's_barrier_eV": {"HSE06": 0.18, "DD-r²SCAN": 0.4, "HISS": 0.34, "r²SCAN": 0.04}, "emitted_light_eV": {"HSE06": 0.86, "DD-r²SCAN": 1.39, "HISS": 1.29, "r²SCAN": 0.28}, "its_width_at_0_K_eV": {"HSE06": 0.4, "DD-r²SCAN": 0.4, "HISS": 0.41}, "absorbed_light_that_frees_the_carrier_eV": {"HSE06": 4.15, "DD-r²SCAN": 4.79, "HISS": 4.82, "r²SCAN": 3.28}, "doubts_on_the_cross_section": "With the coupling at Lu_Hf–Cu_i(0) instead, HSE06 gives 2.8e-19 cm².", "direct_multiphonon_cross_section_at_300_K_cm²": {"HSE06": 1.2e-17, "DD-r²SCAN": 1.2e-21, "HISS": 1.3e-20, "r²SCAN": 8.1e-15}, "its_range_among_the_hybrids_in_decades": 4.0, "in_HSE06": {"coupling_eV_per_u½Å": 0.0086, "coupling_taken_at": "Lu_Hf–Cu_i(+1)", "Sommerfeld_factor_at_300_K": 1.0, "coefficient_at_300_K_cm³_per_s": 7.8e-11, "cross_section_cm²": {"150 K": 8.1e-18, "450 K": 2.2e-17}, "its_activation_energy_near_300_K_eV": 0.03}}, "agreement_between_methods": {"the_level_lies": {"in the gap's lower half": "HSE06 and r²SCAN", "in the gap's upper half": "DD-r²SCAN and HISS"}, "the_lower_barrier_on_the_curves_is": {"the hole's": "HSE06, DD-r²SCAN, HISS and r²SCAN"}, "the_electron's_capture_is": {"inverted": "HSE06, DD-r²SCAN, HISS and r²SCAN"}, "the_hole's_capture_is": {"inverted": "HSE06, DD-r²SCAN, HISS and r²SCAN"}, "range_of_λ_among_the_hybrids_as_percent_of_its_mean": 7}, "atoms_in_HSE06": {"orbital_that_takes_the_carrier": "By Löwdin's projections at x = 0.5 and one k-point, which can make like atoms differ, it has 59% on Cu1 (mostly d), 10% on O2 (mostly p), 10% on O3 (mostly p), 8% on O1 (mostly p) and 6% on O4 (mostly p), and 1% on the half of the atoms that is furthest from the defect.", "bonds_and_near_distances_that_change_most_Å_from_+1_to_0": ["O10–Cu1 2.613 → 1.989", "O4–Cu1 1.920 → 2.490", "O1–Cu1 1.898 → 2.445", "Hf3–Cu1 3.275 → 2.734", "Hf1–Cu1 2.547 → 2.662", "Hf2–O1 2.145 → 2.043"], "columns": "atom | place at x = 0, in Å from the defect's middle | move to x = 1, in Å | moments at x = 0 and 1, in μB | Bader charges likewise", "nearest_atoms": ["Lu1 | -0.64 1.23 -0.55 | 0.01 -0.01 0.02 | 0.00 0.00 | 2.24 2.23", "Cu1 | 0.64 -1.23 0.55 | -0.63 -0.29 -0.53 | 0.64 0.00 | 1.09 0.62", "O2 | 0.67 -0.46 -1.20 | 0.03 0.12 -0.12 | 0.09 0.00 | -1.32 -1.33", "O3 | 1.14 -2.89 -0.26 | 0.09 -0.17 -0.09 | 0.09 0.00 | -1.32 -1.35", "O4 | 0.65 -2.06 2.28 | 0.02 -0.04 0.07 | 0.08 0.00 | -1.33 -1.37", "O5 | 1.21 2.26 -0.21 | 0.00 0.02 0.01 | 0.00 0.00 | -1.36 -1.36", "Hf1 | 2.54 -1.45 -1.14 | -0.09 0.02 0.09 | 0.00 0.00 | 2.72 2.73", "Hf2 | -1.26 -0.98 2.23 | 0.16 0.04 -0.01 | 0.00 0.00 | 2.72 2.70", "Hf3 | -0.62 -4.06 -0.54 | 0.03 -0.07 -0.03 | 0.00 0.00 | 2.77 2.73"]}, "curves_in_HSE06": {"columns": "x | Q in u½Å | the cell's energy in eV above its own minimum, of Lu_Hf–Cu_i(+1) | of Lu_Hf–Cu_i(0). Brackets mark a point that the curve leaves out, as one charge's electrons are changing their state there or before it, and a dash one that wasn't obtained.", "points": ["-0.82 | -6.60 | 2.512 | 4.104", "-0.59 | -4.70 | 1.372 | 3.058", "-0.39 | -3.11 | 0.606 | 2.255", "-0.21 | -1.65 | 0.167 | 1.650", "0.00 | 0.00 | 0.000 | 1.121", "0.12 | 1.00 | 0.053 | 0.868", "0.25 | 2.00 | 0.197 | 0.656", "0.38 | 3.01 | 0.407 | 0.477", "0.50 | 4.01 | 0.657 | 0.326", "0.62 | 5.01 | 0.921 | 0.200", "0.75 | 6.01 | 1.178 | 0.098", "0.88 | 7.01 | 1.408 | 0.027", "1.00 | 8.01 | 1.610 | 0.000", "1.29 | 10.34 | 2.143 | 0.207", "1.48 | 11.85 | 2.711 | 0.639", "1.68 | 13.43 | (3.594) | 1.434", "1.87 | 14.98 | – | 2.642"]}, "host_crystal": {"primitive_cell_Å": ["5.1136 0.0000 -0.0068", "0.0000 5.1816 0.0000", "-0.8647 0.0000 5.2237"], "supercell_matrix": [[-1, 2, -1], [1, 2, 1], [2, -1, -1]], "nearest_image_Å": 12.4, "means_over_directions_in_r²SCAN": {"optical_permittivity": 4.55, "static_permittivity": 17.6, "mean_longitudinal_optical_phonon_meV": 83}, "masses_of_one_band_and_valley_in_HSE06": {"electron": {"density_of_states": 1.6, "harmonic_mean": 1.3}, "hole": {"density_of_states": 3.1, "harmonic_mean": 2.7}}}, "notes_on_the_results": {"notes_with_values_in_HSE06_unless_they_name_another_method": ["This Lu_Hf–Cu_i(0) lies 0.03 eV above the lowest that was found at that charge. The level between the two charges' lowest states is at 2.72 eV from the valence band's edge.", "In HSE06, DD-r²SCAN, HISS and r²SCAN an atom moves by over 0.6 Å, so one straight vibration describes the change only roughly."]}, "run_times": ["HSE06 relaxation and search for lower electronic states in our DFT code, 3 runs (145 atoms): 32 to 37 s each on one H100.", "HSE06 in our DFT code: both charges' relaxations, the points of both curves, and the searches for lower electronic states (145 atoms): 300 s on one H100.", "HSE06 relaxation of the perfect supercell, and band edges in the primitive cell, in our DFT code (144 atoms): 19 s on one H200.", "HSE06 electron–phonon couplings with the band edges in our DFT code (145 atoms): 175 s on one H100.", "DD-r²SCAN in our DFT code: both charges' relaxations, the points of both curves, and the searches for lower electronic states (145 atoms): 355 s on one H100.", "DD-r²SCAN relaxation of the perfect supercell, and band edges in the primitive cell, in our DFT code (144 atoms): 17 s on one H200.", "HISS in our DFT code: both charges' relaxations, the points of both curves, and the searches for lower electronic states (145 atoms): 377 s on one H100.", "HISS relaxation of the perfect supercell, and band edges in the primitive cell, in our DFT code (144 atoms): 49 s on one H200.", "r²SCAN in our DFT code: both charges' relaxations, the points of both curves, and the searches for lower electronic states (145 atoms): 1,422 s on 32 vCPUs (Intel Xeon 6975P-C).", "r²SCAN relaxation of the perfect supercell, and band edges in the primitive cell, in our DFT code (144 atoms): 20 s on 32 vCPUs (AMD EPYC)."]}